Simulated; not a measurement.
{"formula": "Ga3AsTeSe2", "space_group": "Cm", "property": "infrared spectrum", "method": {"name": "r²SCAN+rVV10, from the harmonic vibrations at Γ and the Born charges, with the response to a field in r²SCAN", "program": "dft", "known_error": "In our tests of r²SCAN on 200 measured infrared and Raman lines of 41 crystals, half of the frequencies were within 1.6% and nine in ten within 7%, soft ones worst, but no intensity was compared with a measurement."}, "notes": ["By symmetry, the optical modes are 12A′ + 6A″, seen in both Raman and infrared spectra.", "Only a few kinds of bond are examined in naming a mode's motion, so it may also stretch others.", "The lines are at their harmonic, transverse frequencies. Stability away from Γ wasn't calculated. Intensities are areas, averaged over directions and for a mole of the formula as it's written. A relative one has the largest as 100. Brackets give the direction of the field that is absorbed. Only the main shares of the kinetic energy are given.", "The values leave out spin–orbit coupling."], "caution": "The crystal's structure or ground state is in some doubt; see the notes after the results.", "structure": {"cell": {"a": 13.237, "b": 3.976, "c": 6.844, "beta": 98.49}, "sites": [["Ga", "2a", 0, 0, 0], ["Ga", "2a", 0.2351, 0, 0.7787], ["Ga", "2a", 0.4878, 0, 0.5057], ["As", "2a", 0.4241, 0, 0.8233], ["Te", "2a", 0.6863, 0, 0.53], ["Se", "2a", 0.1786, 0, 0.0853], ["Se", "2a", 0.9208, 0, 0.3093]], "relaxed_in": "r²SCAN+rVV10", "starting_structure": "a calculated one, made by putting other elements into a structure from the Materials Project or the Crystallography Open Database and relaxing it with the learned potential PET-OMat"}, "values": {"infrared_active_lines": 18, "strongest_line_cm-1": 279, "its_intensity_km_per_mol": 255, "total_intensity_km_per_mol": 1324, "highest_polar_longitudinal_frequency_cm-1": 297, "lines": [{"frequency_cm-1": 44, "symmetry": "A″ (∥ b)", "relative_intensity": 3, "raman_active": true, "kinetic_energy": "Se 66%, Ga 20%"}, {"frequency_cm-1": 54, "symmetry": "A′ (⊥ b)", "relative_intensity": 0, "raman_active": true, "kinetic_energy": "Ga 37%, Se 27%, Te 26%"}, {"frequency_cm-1": 62, "symmetry": "A″ (∥ b)", "relative_intensity": 2, "raman_active": true, "kinetic_energy": "Te 35%, Ga 31%, Se 30%"}, {"frequency_cm-1": 77, "symmetry": "A″ (∥ b)", "relative_intensity": 0, "raman_active": true, "kinetic_energy": "Ga 57%, Se 24%, As 18%"}, {"frequency_cm-1": 85, "symmetry": "A′ (⊥ b)", "relative_intensity": 0, "raman_active": true, "kinetic_energy": "Ga 42%, Se 28%, Te 24%"}, {"frequency_cm-1": 113, "symmetry": "A′ (⊥ b)", "relative_intensity": 9, "raman_active": true, "kinetic_energy": "Se 53%, Ga 32%"}, {"frequency_cm-1": 141, "symmetry": "A′ (⊥ b)", "relative_intensity": 12, "raman_active": true, "kinetic_energy": "Se 39%, Te 32%, Ga 28%"}, {"frequency_cm-1": 171, "symmetry": "A′ (⊥ b)", "relative_intensity": 7, "raman_active": true, "kinetic_energy": "Te 38%, Se 25%, As 21%"}, {"frequency_cm-1": 181, "symmetry": "A″ (∥ b)", "relative_intensity": 56, "raman_active": true, "kinetic_energy": "Ga 62%, Te 37%"}, {"frequency_cm-1": 185, "symmetry": "A′ (⊥ b)", "relative_intensity": 6, "raman_active": true, "kinetic_energy": "Se 38%, Ga 30%, As 17%"}, {"frequency_cm-1": 197, "symmetry": "A″ (∥ b)", "relative_intensity": 47, "raman_active": true, "kinetic_energy": "Se 51%, Ga 47%", "motion": "stretches Ga–Se"}, {"frequency_cm-1": 203, "symmetry": "A′ (⊥ b)", "relative_intensity": 57, "raman_active": true, "kinetic_energy": "Ga 60%, Se 39%", "motion": "stretches Ga–Se"}, {"frequency_cm-1": 229, "symmetry": "A′ (⊥ b)", "relative_intensity": 58, "raman_active": true, "kinetic_energy": "Ga 63%, Se 24%", "motion": "stretches Ga–Se"}, {"frequency_cm-1": 239, "symmetry": "A′ (⊥ b)", "relative_intensity": 6, "raman_active": true, "kinetic_energy": "Ga 47%, As 41%", "motion": "stretches Ga–As"}, {"frequency_cm-1": 247, "symmetry": "A″ (∥ b)", "relative_intensity": 76, "raman_active": true, "kinetic_energy": "As 54%, Ga 46%", "motion": "stretches Ga–As"}, {"frequency_cm-1": 253, "symmetry": "A′ (⊥ b)", "relative_intensity": 40, "raman_active": true, "kinetic_energy": "Ga 48%, As 47%", "motion": "stretches Ga–As"}, {"frequency_cm-1": 279, "symmetry": "A′ (⊥ b)", "relative_intensity": 100, "raman_active": true, "kinetic_energy": "Ga 58%, Se 33%", "motion": "stretches Ga–Se"}, {"frequency_cm-1": 289, "symmetry": "A′ (⊥ b)", "relative_intensity": 40, "raman_active": true, "kinetic_energy": "Ga 66%, Se 28%", "motion": "stretches Ga–Se"}]}, "ground_state": {"method": "r²SCAN+rVV10", "program": "dft", "energy_above_hull_meV_per_atom": 27, "magnetic_order": "none"}, "notes_on_the_results": {"notes": ["The Born charges, as means over directions and each element's atoms, are 2.44 for Ga, −1.86 for As, −1.42 for Te and −2.02 for Se. A line's dipole needn't follow from the mean Born charges, since their principal values run from −2.02 to −0.35 for Te and from −2.85 to −0.88 for Se.", "The remaining notes are on the crystal's structure and ground state.", "In r²SCAN+rVV10, a gap as narrow as this crystal's is often half the real one, or less."]}, "run_times": {"this_property": ["r²SCAN+rVV10 finite-difference Γ-point phonons with their ground state (7 atoms, 240 k-points): 11 s on one H100 GPU.", "r²SCAN DFPT permittivity and Born charges with their ground state (7 atoms, 240 k-points, further k-points of its own for the field's response): 51 s on 16 vCPUs (AMD EPYC).", "Together these used 14 vCPU-minutes and 11 s of an H100."]}}